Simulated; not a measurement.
{"formula": "Sr3Co4Si4", "space_group": "I-43m", "property": "altermagnetism and spin splitting", "method": {"name": "r²SCAN", "program": "dft", "known_error": "Its classing of a given order agreed with a second analysis for all 137 antiferromagnets in our tests, so it is as sure as the calculated order and structure."}, "notes": ["The remaining notes are on the crystal's structure and ground state.", "r²SCAN puts the magnetic metals Cr, Fe and Co too low in energy beside many of their compounds, so one that has been made can seem unstable, most of all where that element is among its competing phases."], "caution": "The crystal's structure or ground state is in some doubt; see the notes after the results.", "structure": {"cell": {"a": 7.331}, "sites": [["Sr", "6b", 0, 0.5, 0.5], ["Co", "8c", 0.1306, 0.1306, 0.1306], ["Si", "8c", 0.3156, 0.3156, 0.3156]], "relaxed_in": "r²SCAN", "starting_structure": "a calculated one from the Alexandria database"}, "values": {"is_altermagnet": false, "largest_spin_moment_within_a_sphere_μB": 0.92}, "ground_state": {"method": "r²SCAN", "program": "dft", "energy_above_hull_meV_per_atom": 84, "magnetic_order": "antiferromagnetic"}, "notes_on_the_results": {"notes": ["In the calculated order, spins are parallel out to 2.71 Å, and opposed in all of the Co–Co pairs at 4.42 Å and in none at 5.74 Å. The real crystal's pattern can be another.", "It isn't an altermagnet, since a translation takes one spin's atoms to the other's, which makes the two spins' bands the same at every k-point. None of the orders that were searched is one.", "The remaining notes are on the crystal's structure and ground state.", "DFT often gives a metal weak moments that the real one lacks, so this one's may not be real."]}}